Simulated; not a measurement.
{"fragment": "CH3N(CH2)NH2", "formula": "C2H7N2", "face": "β-Mo₂N(001)", "about": "Part of a network of reactions for the thermal atomic layer deposition of Mo2N on itself. The slab was cut from the crystal at rev-vdW-DF2's lattice (a = 4.244, c = 7.987 Å), and is 10.3 Å thick, with its lowest 67% of atoms held and Mo and N outermost. In rev-vdW-DF2 it had the lowest surface energy of 12 endings with the film's own formula, of 8 low-index faces that aren't polar, each in its smallest cell. In rev-vdW-DF2's tests of this slab with Cl, CO and an adatom, a finer k-mesh than the energies' moved an energy of adsorption by up to 0.03 eV (1.3%), a wider cell (where the site was the same) by 0.01 eV (0.4%), and more held layers by 0.01 eV (0.6%), where the percentages are of those energies' mean size. In rev-vdW-DF2 3.5% of the bulk crystal's phonon modes are imaginary, down to 125i cm⁻¹, so it may distort, though this slab didn't. By that functional's static energies this ending would take up more N wherever the film is stable, so a lone fragment here binds to a face that would probably be partly covered. Vibrations are taken on a rigid slab, so by the reduced mass the stretch of a bond to one of its N, other than H's, can be a quarter or more too low. The film is taken to be this form of the crystal, though it may grow in another, or be amorphous.", "method": "Plane-wave PAW DFT. rev-vdW-DF2 made the structures and vibrations, from starts that learned potentials proposed, and r²SCAN+rVV10, optB88-vdW and RPBE are single points on those structures. optB88-vdW is close kin to rev-vdW-DF2, so their agreement shows little, and RPBE has no dispersion, so it binds large fragments too weakly. A star marks what is adsorbed. Each fragment is alone in its cell on a clean face, where a film that grows is crowded and rough. Energies are electronic, with no zero-point energy unless they say so. The slab is Mo72N36, with its lowest 72 atoms held, in a cell of 1.08 nm² by 27.5 Å, with a dipole correction. Its k-mesh is 2×2 shifted for structures and 3×3 shifted for energies, which are extrapolated from a Gaussian smearing of 0.2 eV. Each energy had a search for lower electronic states. rev-vdW-DF2's also tested for a magnet, and the other methods have spin only where it found one. Free molecules and solids were relaxed in rev-vdW-DF2 too, in cells and meshes of their own, and each method has one cutoff for them and the slab. Atoms count as bonded within 1.22 times the sum of their covalent radii plus 0.1 Å, and hollows of different stacking aren't told apart. Wavenumbers are with the slab held still, so by the reduced mass the stretch of a bond to one of its atoms is too low, by up to about half where that atom is much the lighter.", "search": "The learned potential PET-MAD relaxed 112 starts, which were made by docking it at random sites. It then tried 64 changes to the lowest. Another learned potential relaxed 144 more starts. DFT relaxed 4 of the proposed structures.", "known_errors": ["Against 9 binding energies of H, O and small molecules on Ru, Rh and Ir, derived from measurements, the mean absolute error was 0.33 eV (29% of the mean size) in rev-vdW-DF2, 0.49 (43%) in r²SCAN+rVV10, 0.33 (29%) in optB88-vdW and 0.29 (25%) in RPBE. In rev-vdW-DF2, all of them were too strong. RPBE's error is mostly that of NH₃ and two alkanes, which it binds too weakly or not at all. In rev-vdW-DF2, 7 differences between them of over 0.2 eV (0.61 on average) were 25% off, and 100% had the right sign. So rev-vdW-DF2 missed our pass mark (0.2 eV and 25%, with differences under 50% off and 85% right in sign). Trends between faces are barely tested. No measured case had a halogen, a precursor or a large ligand, or was on Mo or a compound.", "A random 75 early fragments were searched again, about three times as hard and from another seed. In rev-vdW-DF2 that found a state over 0.1 eV lower (3% of a mean formation energy) in 6 of them, by at most 0.8 eV. The larger ones among them had had about 50 to 65 starts on PET-MAD, where later ones have 112."], "formation_energy_eV": {"reaction": "2 CH4(g) + 2 NH3(g) → CH3N(CH2)NH2* + 3.5 H2(g)", "rev-vdW-DF2": 1.52, "r²SCAN+rVV10": 1.73, "optB88-vdW": 1.46, "RPBE": 3.37, "range": "1.91 eV, 95% of their mean size (0.27 eV without RPBE)", "signs": "agree"}, "in_rev-vdW-DF2": {"bonded": "C to 1 Mo; N to 1 Mo (×2)", "bonds_to_the_slab_Å": {"C1–Mo(s)": [2.24], "N4–Mo(s)": [2.32], "N9–Mo(s)": [2.27]}, "own_bonds_Å": {"C1–N4": 1.51, "N4–C5": 1.48, "N4–N9": 1.48}, "bader_charge_e": -0.38, "bader_charges_e": {"C1": -0.05, "N4": -0.66, "C5": 0.29, "N9": -0.73}, "work_function_eV": {"clean": 4.15, "with_it": 3.25}, "d_band_centre_of_the_bonded_atoms_when_clean_eV": -0.32, "largest_move_of_a_slab_atom_Å": 0.12, "wavenumbers_cm-1": "113 122 154 203 290 325 373 424 485 534 565 585 761 862 993 1068 1078 1119 1164 1208 1280 1383 1398 1423 1435 1542 2867 2899 2968 2990 3038 3246 3361", "poses_and_their_eV_above_it_on_the_structures_mesh": [["C to 1 Mo; N to 1 Mo (×2)", 0.0], ["C to 1 Mo; N to 1 Mo (×2)", 0.04]], "structure_Å": "C1 0.00 0.00 1.84; H2 -0.43 -0.88 2.36; H3 -0.20 0.88 2.47; N4 1.51 -0.15 1.81; C5 2.16 0.55 2.94; H6 1.79 0.17 3.91; H7 1.92 1.62 2.85; H8 3.25 0.43 2.86; N9 1.86 -1.58 1.87; H10 1.24 -2.04 2.57; H11 2.82 -1.63 2.21; Mo(s) -0.80 0.46 -0.20; Mo(s) 2.09 0.49 -0.34; Mo(s) 2.08 -2.42 -0.23"}, "run_times": ["a search for a fragment's poses with the learned potential PET-MAD (119 atoms): 899 s on 16 vCPUs (AMD EPYC).", "relaxations with a learned potential, and not DFT (119 atoms): 21 s on one shared H100.", "rev-vdW-DF2 relaxation of a slab, 5 runs (108 to 119 atoms): 56 to 483 s each on 16 vCPUs (AMD EPYC, Intel Xeon).", "rev-vdW-DF2 single point on a slab, with a search for lower electronic states, 3 runs (108 to 119 atoms): 31 to 1,487 s each on 16 vCPUs (AMD EPYC, Intel Xeon).", "r²SCAN+rVV10 single point on a slab, with a search for lower electronic states, 2 runs (108 to 119 atoms): 227 to 784 s each on 16 vCPUs (AMD EPYC, Intel Xeon).", "optB88-vdW single point on a slab, with a search for lower electronic states, 2 runs (108 to 119 atoms): 95 to 260 s each on 16 vCPUs (Intel Xeon).", "RPBE single point on a slab, with a search for lower electronic states, 2 runs (108 to 119 atoms): 122 to 249 s each on 16 vCPUs (Intel Xeon).", "rev-vdW-DF2 force constants of an adsorbate by finite differences in the DFT code, 2 runs (119 atoms): 683 to 859 s each on 16 vCPUs (AMD EPYC)."]}